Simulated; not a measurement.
{"formula": "SrGeO3", "space_group": "Pm-3m", "property": "the thermal expansion, the Grüneisen parameter, and the volume and bulk modulus when warm", "method": {"name": "quasi-harmonic phonons, starting from the crystal as relaxed in r²SCAN", "program": "The DFT code; the learned potential PET-OMAD; the learned potential PET-MAD; the learned potential PET-OMat", "settings": {"functional": "r2SCAN", "axes": false}, "run_in": "r²SCAN", "by_quantity": ["bulk modulus: r²SCAN, Reuss's bound at 300 K", "Grüneisen parameter, linear thermal expansion: r²SCAN, quasi-harmonic to first order, at 300 K", "heat capacity: r²SCAN, quasi-harmonic to first order, at constant pressure, with the electrons' part, if any, at 300 K", "mean linear thermal expansion: r²SCAN, quasi-harmonic to first order"], "in_general": "Phonons at a few wavevectors are calculated with the crystal pulled and pushed, after relaxing it in the chosen functional. Grüneisen's relation gives the expansion, at the volume of 0 K. Further anharmonicity and magnetic disorder are left out. For 50 simple crystals at 300 K, PBEsol and r²SCAN were typically 5–10% off measurement, and one time in ten a quarter off (Adachi, 2009; Corruccini and Gniewek, 1961; others). The DFT code gives the forces and stresses. Our own scripts take the compliance and the phonons by finite differences, and sum over the modes. Learned potentials, on structures that they relaxed, usually guide the choice of wavevectors and swelling.", "caveats": ["Learned potentials only chose its wavevectors and screened its stability.", "Here the full approximation takes each frequency as a straight line in the strain. In our test on seven cubic crystals, a fifth to a third of its rise over the first-order value came from that simplification.", "This first-order formula was chosen here over the full quasi-harmonic one because it matched measured expansions better, and this crystal may have been among those compared."]}, "caution": "Some of these results are doubtful; see the notes after them.", "values": {"mean_linear_thermal_expansion_at_300_K_by_r²SCAN_in_10⁻⁶/K": 11.7, "mean_linear_thermal_expansion_from_300_to_1000_K_by_r²SCAN_in_10⁻⁶/K": 13.5, "mean_Grüneisen_parameter_at_300_K_by_r²SCAN": 2.17, "thermal_pressure_coefficient_at_300_K_by_r²SCAN_in_MPa/K": 6.49, "Reuss_bulk_modulus_at_300_K_by_r²SCAN_in_GPa": "180.4 (and 192.7 at 0 K without vibrations)", "heat_capacity_at_constant_pressure_at_300_K_by_r²SCAN_in_J/(K·mol_of_atoms)": 20.4, "volume_at_300_K_with_vibrations_by_r²SCAN_in_Å³_per_atom": "11.17 (and 11.00 without them)", "mean_linear_thermal_expansion_at_300_K_in_the_full_quasi-harmonic_approximation_by_r²SCAN_in_10⁻⁶/K": 12.6, "share_of_the_positive_part_of_the_expansion_at_300_K_that_modes_with_a_negative_Grüneisen_parameter_cancel_by_r²SCAN_in_%": 0}, "structure": {"cell": {"a": 3.803}, "sites": [["Sr", "1a", 0, 0, 0], ["Ge", "1b", 0.5, 0.5, 0.5], ["O", "3c", 0, 0.5, 0.5]], "relaxed_in": "r²SCAN", "starting_structure": "a measured one from the Crystallography Open Database"}, "notes_on_the_results": {"notes": ["Thermal expansion, quasi-harmonic to first order, in the DFT code with r²SCAN. The phonons are frozen waves at 5 special wavevectors, in supercells of up to 20 atoms, with the crystal pulled and pushed by up to 0.8%. As a check, a set that samples the zone more coarsely (2 special wavevectors, in supercells of up to 20 atoms) gives a mean coefficient of 11.3 × 10⁻⁶/K and a mean Grüneisen parameter of 2.10. Both sets were chosen by the learned potential PET-MAD, which gives 11.5 × 10⁻⁶/K for the mean coefficient, on a structure that the potential relaxed and DFT didn't.", "At 300 K the mean linear coefficient is 11.7 × 10⁻⁶/K. The mean coefficient is 5.3 at 100 K, 9.6 at 200 K, 12.7 at 400 K, 13.2 at 500 K, 13.8 at 700 K, 14.1 at 1000 K and 14.2 at 1300 K, and averages 13.5 from 300 to 1000 K. The modes and the stiffness are kept as at 0 K, so a real crystal's coefficient usually rises further when hot.", "At 300 K the coefficient is the mean Grüneisen parameter, 2.17, times the heat capacity, 2.99 J/(K cm³), over three times the bulk modulus, 185.2 GPa by Reuss's bound, all at the volume that zero-point motion gives at 0 K. The first two multiply to the thermal pressure coefficient, by which the pressure rises at fixed volume: 6.49 MPa/K. The full quasi-harmonic approximation, which lets the crystal soften as it swells, gives 12.6 × 10⁻⁶/K, and in insulators tends to overshoot. Here the full approximation takes each frequency as a straight line in the strain. In our test on seven cubic crystals, a fifth to a third of its rise over the first-order value came from that simplification.", "The lowest third of the modes, at 152 cm⁻¹ on average and with 54% of their kinetic energy on Sr, have a Grüneisen parameter of 2.37, and add 5.1 × 10⁻⁶/K to the mean coefficient. For the middle third (289 cm⁻¹, 59% on O) those are 1.98 and 3.8, and for the highest (538 cm⁻¹, 94% on O) 2.13 and 2.8. In the coarser set of wavevectors the parameters differ from these by up to 0.15, and the frequencies by up to 2%. No mode at these wavevectors has a negative Grüneisen parameter.", "Zero-point motion changes the static crystal's volume by +0.97%, and warming to 300 K by a further +0.62%, which makes 11.17 Å³ per atom. That takes the bulk modulus from the static crystal's 192.7 GPa to 180.4. The heat capacity at 300 K is 20.0 J/(K·mol of atoms) at constant volume, and 20.4 at constant pressure.", "The calculated modes' frequencies follow, in cm⁻¹ at the volume of 0 K, with each one's Grüneisen parameter under an even pressure in brackets. At q = (1/4, 0, 0), which stands for 12.5% of the zone: 2 × 95 (1.46), 138 (2.04), 2 × 178 (1.89), 226 (2.16), 2 × 278 (2.55), 2 × 303 (1.51), 306 (1.50), 476 (1.28), 2 × 603 (2.58), 722 (1.87). At q = (1/4, 1/4, 0), which stands for 25.0% of the zone: 101 (2.32), 118 (1.92), 158 (2.09), 186 (1.66), 198 (3.03), 225 (1.98), 257 (1.73), 295 (2.19), 312 (1.49), 319 (2.27), 352 (1.33), 480 (1.16), 526 (2.91), 604 (2.57), 752 (1.83). At q = (1/2, 1/4, 0), which stands for 25.0% of the zone: 131 (2.26), 132 (2.38), 150 (2.15), 192 (1.64), 194 (2.55), 244 (1.94), 278 (2.08), 310 (1.83), 325 (1.50), 329 (2.57), 382 (1.24), 483 (1.10), 489 (3.00), 605 (2.56), 753 (1.80). At q = (1/2, 1/4, 1/4), which stands for 25.0% of the zone: 131 (2.46), 145 (2.23), 147 (2.04), 178 (2.51), 193 (2.24), 195 (2.72), 285 (2.29), 286 (1.85), 342 (1.50), 374 (2.37), 405 (1.27), 468 (2.96), 468 (1.09), 518 (3.05), 781 (1.78). At q = (1/2, 1/2, 1/4), which stands for 12.5% of the zone: 71 (10), 147 (2.12), 2 × 149 (2.20), 2 × 181 (2.65), 276 (2.09), 2 × 348 (1.49), 352 (6.38), 2 × 420 (1.12), 454 (1.19), 493 (3.25), 791 (1.76). Here q is in the reciprocal axes of the conventional cell.", "In DFT the crystal is stable at the wavevectors that were calculated, near the volume that zero-point motion gives it. It is stable throughout the zone in the learned potential PET-MAD, on a structure that the potential relaxed and DFT didn't. But in the learned potentials PET-OMAD and PET-OMat, which relax the structure in place of DFT, the crystal has imaginary modes of 44i and 51i cm⁻¹ at rest or under a slight strain. None of the distortions that DFT tried, frozen in with nothing relaxed, lowers its energy noticeably. If it has a very soft mode after all, DFT's wavevectors miss what that adds. Left out are defects, melting and other changes of phase, and any anharmonicity beyond the modes' shift with strain."], "on_the_method": {"caveats": ["In DFT the crystal is stable at the wavevectors that were calculated, near the volume that zero-point motion gives it. It is stable throughout the zone in the learned potential PET-MAD, on a structure that the potential relaxed and DFT didn't. But in the learned potentials PET-OMAD and PET-OMat, which relax the structure in place of DFT, the crystal has imaginary modes of 44i and 51i cm⁻¹ at rest or under a slight strain."]}}, "run_times": {"this_calculation": ["The learned potential PET-OMAD, relaxation, and quasi-harmonic phonons in supercells (5-atom unit cell): 30 s on 4 vCPUs (Intel Xeon).", "The learned potential PET-MAD, relaxation, and quasi-harmonic phonons in supercells (5-atom unit cell): 48 s on 4 vCPUs (Intel Xeon).", "The learned potential PET-OMat, relaxation, and quasi-harmonic phonons in supercells (5-atom unit cell): 30 s on 4 vCPUs (Intel Xeon).", "The learned potential PET-MAD, search for soft phonons and shears in small supercells, with nothing relaxed (5-atom unit cell, 13 irreducible q-points): 35 s on 4 vCPUs (Intel Xeon).", "The learned potential PET-OMat, search for soft phonons and shears in small supercells, with nothing relaxed (5-atom unit cell, 13 irreducible q-points): 24 s on 4 vCPUs (Intel Xeon).", "r²SCAN single point, 14 runs: from 5 s (5 atoms, 11×11×11 k-mesh) to 33 s (20 atoms, 200 k-points) on 4 vCPUs, summing to 3.1 min.", "r²SCAN single point, 26 runs (20 atoms): from 15 s (224 k-points) to 40 s (280 k-points) on 16 vCPUs, summing to 10 min.", "Together these used 3.1 vCPU-hours."]}}